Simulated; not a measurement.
{"formula": "Hf(P2S6)2", "space_group": "I4_1/a", "property": "large polarons", "method": {"name": "r²SCAN, by Fröhlich's model and Feynman's solution of it, from the band masses, the Born charges and the vibrations at Γ", "program": "dft", "known_error": "In our tests on six simple semiconductors and halides, the electrons' coupling lay within 20% of the value that follows from measurements in five (listed by Devreese, arXiv:cond-mat/0004497) and was half of it in CuCl (whose measured phonon we took from memory), and holes, edges of d or f bands and compounds of Pb, Bi or Po weren't tested."}, "notes": ["Spin–orbit coupling is left out. Where an edge is made of the levels of Hf, other than s levels, it can change that carrier's mass severalfold, and the other values change with the mass.", "Masses are in electron masses, at the polar phonons' energy from each band edge, and α is the Fröhlich coupling. The model leaves out short-range forces, which can trap a carrier whatever its α.", "Here k is in the reciprocal vectors of the cell that is given.", "The remaining notes are on the crystal's structure and ground state.", "The gap in r²SCAN is typically 20 to 30% too narrow, by our tests."], "values": {"electron_frohlich_coupling": 2.09, "electron_polaron_binding_meV": 81, "electron_polaron_mass_m_e": 4.1, "hole_frohlich_coupling": null, "hole_polaron_binding_meV": null, "hole_polaron_mass_m_e": null, "mean_longitudinal_polar_phonon_meV": 38}, "structure": {"origin_choice": 2, "cell": {"a": 12.894, "c": 9.678}, "sites": [["Hf", "4a", 0, 0.25, 0.125], ["P", "16f", 0.0063, 0.0696, 0.3786], ["S", "16f", 0.0717, 0.4232, 0.5732], ["S", "16f", 0.0724, 0.3638, 0.9037], ["S", "16f", 0.0881, 0.424, 0.2138]], "relaxed_in": "r²SCAN", "starting_structure": "a guess, made by putting other elements into another crystal's structure, and relaxing or resizing it with learned potentials"}, "ground_state": {"method": "r²SCAN", "program": "dft", "energy_above_hull_meV_per_atom": 7, "magnetic_order": "none"}, "notes_on_the_results": {"notes": ["ε∞ is 5.45 and ε₀ is 8.10, and 1/ε∞ − 1/ε₀, as a mean over directions, is 0.0593. The longitudinal polar modes that screen most lie between 17 and 72 meV. One mean stands for them only roughly.", "Electrons, at Γ: the conductivity mass is 2.3, and α uses ⟨√m⟩² = 3.1. Summed over the polar modes, α is 2.09, and with a mean phonon of 38 meV the length √(ħ/2mω) is 5.7 Å. The polaron is bound by 80.8 meV, and its mass is 4.1. With the band's anisotropy, the coupling adds to the polaron's mass, to first order, as α = 2.94 would in a round band. By direction and band, the masses run from about 0.92 to 11 or more, so one mass stands for them only roughly. So heavy a carrier, with so short a length, may really be a small polaron, which this model doesn't describe. Another valley at a point near k = (0, 0, 0.66), 0.08 eV further from the gap, is left out.", "Holes, at the zone-boundary point k = (0.5, 0.5, 0): the conductivity mass is 1.8, and α uses ⟨√m⟩² = 2.4, over 2 bands. Summed over the polar modes, α is 1.85, and with a mean phonon of 38 meV the length √(ħ/2mω) is 6.5 Å. The polaron is bound by 71.2 meV, and its mass is 3.3. With the band's anisotropy, the coupling adds to the polaron's mass, to first order, as α = 3.10 would in a round band. The bands' mixing, which is left out, would make the polaron heavier. By direction and band, the masses run from about 0.62 to 43 or more, so one mass stands for them only roughly. The conductivity mass and the polaron's mass are unsure, since they depend on how the band is interpolated and averaged between the calculated directions. The band is no ellipsoid, and by a rough estimate its warping could change the polaron's mass by over a fifth. None of these numbers for the holes counts as a value, since in some directions their band turns back short of the energy at which its mass is fitted, so that the fitted masses jump from one direction to the next.", "Each band within 0.12 eV of an edge is calculated out to 0.4 Å⁻¹ from it, and interpolated smoothly between the calculated directions. The conductivity mass is from the carriers' mean squared speed in those bands, by Boltzmann's weights. Their kT is set to two fifths of the phonons' energy, so that a parabolic band's current would be carried at that energy.", "For the coupling and the range of masses, a band is taken as a parabola in each direction, which understates α and the polaron's mass where it flattens further out. Where it doesn't reach the phonons' energy, the parabola is fitted where it comes nearest to that, and is rough. In the coupling, a split-off band counts by its Boltzmann factor at 300 K, or is left out if it's over 0.04 eV away and flat in some direction. A polaron's mass is the conductivity mass times the factor that Feynman's whole solution gives for the ellipsoid that best fits its band."]}, "run_times": {"this_property": ["r²SCAN DFPT Γ-point phonons, permittivity and Born charges with their ground state (34 atoms, 3×3×3 k-mesh, further k-points of its own for the field's response): 3.3 min on 16 vCPUs (Intel Xeon).", "r²SCAN single point with band energies, 5 runs (34 atoms, 3×3×3 k-mesh): from 8 s (bands at 6 k-points) to 53 s (bands at 91 k-points) on 16 vCPUs (Intel Xeon), summing to 2.1 min.", "r²SCAN single point with band energies (34 atoms, 3×3×3 k-mesh, bands at 169 k-points): 92 s on 16 vCPUs (Intel Xeon).", "Together these used 1.8 vCPU-hours."]}}